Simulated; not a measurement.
{"series": "Al(EtCp)Cl2* (EtCp is ethylcyclopentadienyl, C7H9), on the clean faces of conductors", "what_changes": "the face", "about": "These values are gathered from the members' own records, and the series may have further members that aren't given here. A pair of members is compared in the methods that have both. The methods disagree on it if two put it in opposite orders, each by more than any stated margin, and it's otherwise too close to tell if one is within that margin. Signs are counted likewise. A percentage is null where the mean size is within the margin. Agreement between methods doesn't show that they're right.", "quantities": [{"quantity": "the energy of Al(EtCp)Cl2(g) → Al(EtCp)Cl2*, in eV", "methods_and_checks": ["Plane-wave PAW DFT. rev-vdW-DF2 made the structures and vibrations, from starts that learned potentials proposed, and r²SCAN+rVV10, optB88-vdW and RPBE are single points on those structures. optB88-vdW is close kin to rev-vdW-DF2, so their agreement shows little, and RPBE has no dispersion, so it binds large fragments too weakly. A star marks what is adsorbed. Each fragment is alone in its cell on a clean face, where a film that grows is crowded and rough. Energies are electronic, with no zero-point energy unless they say so. Against 9 binding energies of H, O and small molecules on Ru, Rh and Ir, derived from measurements, the mean absolute error was 0.33 eV (29% of the mean size) in rev-vdW-DF2, 0.49 (43%) in r²SCAN+rVV10, 0.33 (29%) in optB88-vdW and 0.29 (25%) in RPBE. In rev-vdW-DF2, all of them were too strong. RPBE's error is mostly that of NH₃ and two alkanes, which it binds too weakly or not at all. In rev-vdW-DF2, 7 differences between them of over 0.2 eV (0.61 on average) were 25% off, and 100% had the right sign. So rev-vdW-DF2 missed our pass mark (0.2 eV and 25%, with differences under 50% off and 85% right in sign). Trends between faces are barely tested. No measured case had a halogen, a precursor or a large ligand, or was on Mo or a compound. In all 26 whole reactions that were checked against tabulated enthalpies (of metal halides, carbonyls and RuO₄), all four methods put the way from the gaseous precursor to the film too far uphill, by a mean 1.6 to 1.9 eV a molecule (47% to 57% of the mean size). Their spread doesn't show this error, and how it's shared among the steps is unknown."], "members": [{"member": "CoAl(110)", "note": "It has a ring that lies on the slab, and holds its Al by only one carbon, so it's well on the way to splitting.", "rev-vdW-DF2": -3.25, "r²SCAN+rVV10": -3.68, "optB88-vdW": -3.06, "RPBE": -1.11}, {"member": "IrAl(110)", "note": "It has a ring that lies on the slab, and holds its Al by only one carbon, so it's well on the way to splitting.", "rev-vdW-DF2": -3.17, "r²SCAN+rVV10": -3.62, "optB88-vdW": -2.97, "RPBE": -1.12}, {"member": "NiAl(100)", "note": "It has a ring that lies on the slab, and holds its Al by only one carbon, so it's well on the way to splitting.", "rev-vdW-DF2": -3.32, "r²SCAN+rVV10": -3.52, "optB88-vdW": -3.4, "RPBE": -1.61}, {"member": "NiAl(110)", "rev-vdW-DF2": -1.73, "r²SCAN+rVV10": -1.76, "optB88-vdW": -1.85, "RPBE": -0.18}, {"member": "Ni₂Al₃(10-11)", "rev-vdW-DF2": -2.52, "r²SCAN+rVV10": -2.48, "optB88-vdW": -2.68, "RPBE": -1.27}, {"member": "RuAl(100)", "rev-vdW-DF2": -2.49, "r²SCAN+rVV10": -2.31, "optB88-vdW": -2.61, "RPBE": -0.91}, {"member": "RuAl(110)", "note": "It has a ring that lies on the slab, and holds its Al by only one carbon, so it's well on the way to splitting.", "rev-vdW-DF2": -3.45, "r²SCAN+rVV10": -3.7, "optB88-vdW": -3.31, "RPBE": -1.14}], "agreement": {"margin": 0.05, "all methods but RPBE": {"on_each_member's_sign": {"agree": 7, "disagree": 0}, "on_each_pair's_order": {"agree": 16, "disagree": 3, "too_close_to_tell": 2}}, "all methods": {"on_each_member's_sign": {"agree": 7, "disagree": 0}, "on_each_pair's_order": {"agree": 11, "disagree": 6, "too_close_to_tell": 4}}, "r²SCAN+rVV10 against rev-vdW-DF2": {"on_each_member's_sign": {"agree": 7, "disagree": 0}, "on_each_pair's_order": {"agree": 17, "disagree": 2, "too_close_to_tell": 2}, "mean_difference": -0.163, "mean_absolute_difference_as_percent_of_the_mean_size": 7.9, "mean_absolute_difference_in_changes_between_members_as_percent_of_their_mean_size": 40.4}, "optB88-vdW against rev-vdW-DF2": {"on_each_member's_sign": {"agree": 7, "disagree": 0}, "on_each_pair's_order": {"agree": 19, "disagree": 1, "too_close_to_tell": 1}, "mean_difference": 0.00714, "mean_absolute_difference_as_percent_of_the_mean_size": 5.1, "mean_absolute_difference_in_changes_between_members_as_percent_of_their_mean_size": 26.0}, "RPBE against rev-vdW-DF2": {"on_each_member's_sign": {"agree": 7, "disagree": 0}, "on_each_pair's_order": {"agree": 13, "disagree": 4, "too_close_to_tell": 4}, "mean_difference": 1.8, "mean_absolute_difference_as_percent_of_the_mean_size": 63.2, "mean_absolute_difference_in_changes_between_members_as_percent_of_their_mean_size": 64.0}}}]}